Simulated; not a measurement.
{"what": "The passage of one Br atom through graphene with a divacancy whose 4 rim atoms are replaced by N and O in turn.", "series": ["Non-metal atoms through graphene with a divacancy whose 4 rim atoms are replaced by N and O in turn (the atom changes)", "Br atoms through openings in graphene (the opening changes)"], "method": "Plane-wave PAW DFT in VASP 6.6.1, with Gaussian smearing of 0.05 eV, and a correction of the energy for the cell's dipole. Structures, and every value that names no other method, are from r²SCAN+rVV10 on a shifted 2×2 k-mesh, at its own lattice constant. Structures, paths and vibrations are on quicker settings (450 eV, coarser grids and softer datasets), and the values under energies are single points at 500 eV. At each minimum and top the next lower total moment was tried too. So was the next higher, if the free guest and the empty sheet have that much, if moments were opposed, or if the gap for turning a spin was under 1.2 eV. Where a low-lying state had two or more unpaired electrons on separate atoms, one start with those opposed was tried as well. The values of HSE06+D3(BJ), rev-vdW-DF2, RPBE+D3(0) are single points at those structures, from r²SCAN+rVV10's lowest spin state and any of another total within 0.4 eV, and not their own minima or saddles. D3 is added by the library dftd3, with no three-body term. Each value under energies includes the change that r²SCAN+rVV10 gave on a shifted 4×4 k-mesh. The periodic cell is neutral, with one guest, and the sheet free-standing, with no substrate or field. Spin is collinear, with no spin–orbit coupling. Energies are static, with no zero-point or thermal terms, except where they say so.", "search": "The learned potential PET-MAD-S 1.6 proposed the structures: it dropped the atom on up to ten spots of each face (or of one, where they're alike) and put it at 16 random places in the sheet, all within 2.5 Å of the defect's middle, and relaxed 9 ways through, of which 2 had their minima relaxed in DFT. The minima and tops given here were then relaxed in r²SCAN+rVV10, with every atom free and the cell fixed, by our own optimiser. A hop's images were roughly relaxed across it, each with a spring to its proposed place, and its saddle was then converged with no spring. A saddle's order was tested only in the guest's own vibrations. The atom was also dropped into the widest channel in r²SCAN+rVV10 itself, and straight over the potential's best landing if that lay within the sheet and no other drop had reached it. The path is the lowest over all those hops, which may be joined through copies by symmetry. Hops that looked far lower than the highest weren't climbed. No path was tried on which the atom stays behind in place of one of the sheet's, or carries one away, so a lower route may exist.", "lab_check": "This kind missed its only measured barrier: r²SCAN+rVV10 gives 4.2 eV for H through flat graphene, four times the 1.0 eV that one lab infers for it (Sun et al., arXiv:1912.09220), perhaps of another process. H's binding to graphene is within 3% of a value inferred from its lifetime on graphite, and Si's bond in graphene's vacancy within 4% of its imaged length. Six of seven observed sites or moments are right. The exception is H on h-BN, which is seen on B in a thin film, and here rests unbonded. Nothing is checked for the chalcogenides, or for a barrier at a defect.", "known_errors": "The search can miss a lower path or minimum. Two random cases that were searched again, harder and from another seed, gave the same within 1 meV, which is too few to say how often. The cell's size is still untested for atoms. The other functionals are at the main one's lattice constant, so part of their spread is strain. In graphene and h-BN, RPBE gains about 0.8 eV for each Å by which the sheet's bonds lengthen in all, which can be most of a low barrier, and rev-vdW-DF2 a third of that. ", "definitions": "A minimum counts if the guest has pulled none of the sheet's atoms from its place and lies within 3.3 Å of the defect's axis, or else only where no other was found. A landing is the lowest such one that an atom dropped from that side relaxed into, which can lie within the sheet, or any lower one on the paths at over 0.5 Å from the middle on that side, if the way from there has the same top. A barrier is the path's top over that landing, so it leaves out the energy to get away again afterwards. The binding energy is the free atom's and the empty sheet's, less that of the deepest minimum that counts, which needn't lie on the path. A height is over the sheet's middle plane, as that lies about the atom. ", "empty_sheet": {"cell": "C66O2N2", "lattice_constant_A": 2.456, "faces_are_alike": true, "widest_straight_channel_radius_to_the_nuclei_A": 1.88, "buckling_A": 0.01, "cell_moment_muB": 0, "about": "It was relaxed from the lowest form that an earlier search, in our DFT code, had found from starts near the plain cut. One whose atoms have hopped to other sites could be lower.", "largest_move_as_the_opening_relaxed_A": 0.11}, "free_atom_moment_muB": {"r²SCAN+rVV10": 1.0, "HSE06+D3(BJ)": 1.0, "rev-vdW-DF2": 1.0, "RPBE+D3(0)": 1.0}, "outcome": "In r²SCAN+rVV10 the top lies 2.1 eV over the free atom, so a landed atom leaves the sheet more easily than it passes, unless leaving has as high a barrier, which wasn't calculated.", "energies": {"barrier_from_above_eV": {"r²SCAN+rVV10": 3.18, "HSE06+D3(BJ)": 3.21, "rev-vdW-DF2": 2.97, "RPBE+D3(0)": 2.97}, "binding_energy_eV": {"r²SCAN+rVV10": 1.08, "HSE06+D3(BJ)": 0.94, "rev-vdW-DF2": 1.15, "RPBE+D3(0)": 0.98}, "top_over_the_free_atom_eV": {"r²SCAN+rVV10": 2.1, "HSE06+D3(BJ)": 2.27, "rev-vdW-DF2": 1.83, "RPBE+D3(0)": 1.98}, "deepest_minimum_over_half_a_molecule_of_Br₂_eV": {"r²SCAN+rVV10": 0.08, "HSE06+D3(BJ)": 0.21, "rev-vdW-DF2": 0.09, "RPBE+D3(0)": 0.13}, "top_over_half_a_molecule_of_Br₂_eV": {"r²SCAN+rVV10": 3.26, "HSE06+D3(BJ)": 3.42, "rev-vdW-DF2": 3.06, "RPBE+D3(0)": 3.1}, "deepest_minimum_over_an_adatom_on_the_perfect_sheet_eV": {"r²SCAN+rVV10": -0.34, "HSE06+D3(BJ)": -0.35, "rev-vdW-DF2": -0.28, "RPBE+D3(0)": -0.18}, "top_over_an_adatom_on_the_perfect_sheet_eV": {"r²SCAN+rVV10": 2.84, "HSE06+D3(BJ)": 2.85, "rev-vdW-DF2": 2.69, "RPBE+D3(0)": 2.79}}, "agreement": {"barrier_from_above": "The 4 functionals span 0.24 eV (8% of r²SCAN+rVV10's value), and agree on the sign.", "binding_energy": "The 4 functionals span 0.21 eV (19% of r²SCAN+rVV10's value), and agree on the sign.", "top_over_the_free_atom": "The 4 functionals span 0.44 eV (21% of r²SCAN+rVV10's value), and agree on the sign."}, "the_guest's_vibrations_per_cm": {"about": "Harmonic, and negative where imaginary. The sheet is held still, so the top's lowest, which is taken as the one along the path, can be real. Those under about 100, or 200 for H, are within the noise.", "at_the_landing_from_above": [62, 63, 108], "at_the_top": [51, 227, 292]}, "what_zero_point_energy_would_add_to_the_barrier_eV": 0.02, "rates": {"about": "Passages a second of an atom at the upper landing, by harmonic transition-state theory with no tunnelling: the prefactor times exp(−barrier/kT). The prefactor has only the guest's own vibrations and zero-point energy, with the sheet held still and soft or imaginary modes taken as at least 50 cm⁻¹, so it's rough, by a factor of ten or more. It leaves out getting away on the far side, and the atom's leaving, pairing or etching the sheet by easier ways.", "at_25_C": {"log10_of_the_prefactor_per_s": 11.2, "log10_of_the_rate_per_s": {"r²SCAN+rVV10": -42.5, "HSE06+D3(BJ)": -43.0, "rev-vdW-DF2": -39.0, "RPBE+D3(0)": -39.0}, "spread_in_decades": 4.1}, "at_400_C": {"log10_of_the_prefactor_per_s": 11.3, "log10_of_the_rate_per_s": {"r²SCAN+rVV10": -12.5, "HSE06+D3(BJ)": -12.8, "rev-vdW-DF2": -11.0, "RPBE+D3(0)": -11.0}, "spread_in_decades": 1.8}}, "landing_from_above": {"height_A": 2.54, "nearest_neighbours_A": {"C": [2.38]}, "moment_in_the_guest's_paw_sphere_muB": 0.08, "guest_bader_charge_e": -0.41, "largest_move_of_a_sheet_atom_A": 0.27, "cell_moment_muB": {"r²SCAN+rVV10": 1.0, "HSE06+D3(BJ)": 1.0, "rev-vdW-DF2": 0.82, "RPBE+D3(0)": 0.91}}, "top_of_the_path": {"height_A": -0.31, "nearest_neighbours_A": {"C": [1.87]}, "moment_in_the_guest's_paw_sphere_muB": 0.0, "guest_bader_charge_e": 0.2, "largest_move_of_a_sheet_atom_A": 3.28, "sheet_bonds_opened": ["C–O from 1.37 to 3.90 Å"], "cell_moment_muB": {"r²SCAN+rVV10": 1.0, "HSE06+D3(BJ)": 1.0, "rev-vdW-DF2": 0.58, "RPBE+D3(0)": 0.77}, "energy_of_deforming_the_sheet_alone_eV": 4.67}, "path": {"about": "From above to below, in r²SCAN+rVV10 on the quicker settings and the coarser mesh. Energies count from the landing from above, and the images' include the smearing's entropy. Images are only roughly relaxed, on springs, and can lie a few per cent over a saddle. Of two humps in a hop that mirror each other only one was climbed.", "steps": [{"minimum_eV": 0.0, "height_A": 2.54, "nearest_neighbours_A": {"C": [2.38]}}, {"hop": "climbed", "top_eV": 3.18, "images_height_A": [2.54, 2.44, 2.62, 2.31, 2.25, 1.95, 1.48, 0.87, 0.23, -0.31, -0.81, -1.27], "images_eV": [0.0, 0.07, 0.32, 0.68, 1.33, 1.62, 2.22, 2.78, 3.09, 3.18, 3.1, 3.01], "images_cell_moment_muB": [1.0, 1.0, 1.0, 1.0, 1.0, 1.0, 1.0, 1.0, 1.0, 1.0, 1.0, 1.0]}, {"minimum_eV": 3.01, "height_A": -1.27, "nearest_neighbours_A": {"C": [1.88]}}, {"hop": "climbed", "top_eV": 3.13, "images_height_A": [-1.27, -1.7, -1.89, -2.26, -2.31, -2.65, -2.62, -2.72, -2.94, -2.94, -2.87], "images_eV": [3.01, 3.08, 3.1, 3.13, 2.77, 0.3, 0.16, 0.15, 0.18, 0.17, 0.14], "images_cell_moment_muB": [1.0, 1.0, 1.0, 1.0, 1.0, 1.0, 1.0, 1.0, 1.0, 1.0, 1.0]}, {"minimum_eV": 0.14, "height_A": -2.87, "nearest_neighbours_A": {"C": [2.83]}}, {"hop": "not climbed, as it looked far lower than the highest"}, {"minimum_eV": 0.25, "height_A": -2.7, "nearest_neighbours_A": {"N": [2.97]}}, {"hop": "not climbed, as it looked far lower than the highest"}, {"minimum_eV": 0.0, "height_A": -2.54, "nearest_neighbours_A": {"C": [2.38]}}], "crosses_this_far_from_the_axis_A": 1.4, "higher_paths_tops_eV": [3.47]}, "structures": {"about": "Cartesian positions in Å, from r²SCAN+rVV10, of the guest and then of 24 of the sheet's atoms about its way.", "cell": [[14.737, 0.0, 0.0], [-7.368, 12.762, 0.0], [0.0, 0.0, 14.0]], "empty": ["C -1.79 2.49 0.00", "O -0.58 1.84 0.00", "C -1.82 3.90 0.00", "O 0.58 -1.84 0.00", "C 1.79 -2.49 0.00", "N 1.84 0.40 0.00", "C 2.99 -0.27 0.00", "C 0.62 2.51 0.00", "C 1.85 1.75 0.00", "C -0.61 4.62 0.00", "C 0.63 3.90 0.00", "C 2.98 -1.73 0.00", "C 4.28 0.38 0.00", "C 3.07 2.50 0.00", "C 1.85 4.62 0.00", "C -4.28 -0.38 0.00", "C -3.07 -2.50 0.00", "C -2.99 0.27 0.00", "N -1.84 -0.40 0.00", "C -4.24 2.45 0.00", "C -2.98 1.73 0.00", "C -0.63 -3.90 0.00", "C -1.85 -1.75 0.00", "C -0.62 -2.51 0.00"], "landing_from_above": ["Br 0.54 2.44 2.65", "C -1.78 2.50 0.00", "O -0.57 1.85 -0.06", "C -1.82 3.90 0.03", "O 0.57 -1.84 -0.05", "C 1.78 -2.49 -0.03", "N 1.85 0.41 0.04", "C 3.01 -0.28 0.00", "C 0.59 2.50 0.27", "C 1.86 1.73 0.10", "C -0.60 4.63 0.02", "C 0.62 3.93 0.07", "C 2.98 -1.73 -0.02", "C 4.28 0.37 0.01", "C 3.07 2.49 0.06", "C 1.84 4.62 0.05", "C -4.28 -0.38 -0.02", "C -3.07 -2.50 -0.03", "C -2.99 0.27 -0.03", "N -1.84 -0.41 -0.05", "C -4.23 2.45 -0.01", "C -2.98 1.73 -0.02", "C -0.63 -3.91 -0.02", "C -1.85 -1.75 -0.04", "C -0.62 -2.51 -0.04"], "top_of_the_path": ["Br -0.59 1.28 -0.77", "C -1.97 2.41 -0.21", "O 1.00 2.84 -2.70", "C -1.87 3.82 -0.28", "O 0.54 -1.82 0.17", "C 1.76 -2.48 0.02", "N 1.98 0.45 -0.80", "C 3.03 -0.28 -0.34", "C 1.02 2.69 -1.47", "C 2.06 1.78 -0.83", "C -0.60 4.54 -0.43", "C 0.66 3.94 -0.64", "C 2.95 -1.73 -0.14", "C 4.28 0.36 -0.11", "C 3.16 2.51 -0.35", "C 1.85 4.63 -0.32", "C -4.36 -0.41 0.39", "C -3.12 -2.52 0.36", "C -3.11 0.25 0.40", "N -1.96 -0.43 0.53", "C -4.32 2.44 0.27", "C -3.11 1.70 0.21", "C -0.66 -3.90 0.27", "C -1.91 -1.77 0.42", "C -0.66 -2.50 0.31"]}, "run_times": ["r²SCAN+rVV10 relaxations of the perfect sheet's unit in VASP, at eight lattice constants (2 atoms): 292 s on 8 vCPUs (AMD EPYC).", "r²SCAN+rVV10 relaxation in VASP, with any trials of other spin states, 10 runs (70 to 71 atoms): 1,140 to 6,047 s each on 16 vCPUs (AMD EPYC, Intel Xeon).", "a search for resting places and paths, by the learned potential PET-MAD-S 1.6 (71 atoms): 1,299 s on 8 vCPUs (AMD EPYC).", "r²SCAN+rVV10 relaxation of one image across its path, in VASP, 34 runs (71 atoms): 1,078 to 4,787 s each on 16 vCPUs (AMD EPYC, Intel Xeon).", "r²SCAN+rVV10 search for a saddle in VASP, with the guest's vibrations and any trials of other spin states there, 4 runs (71 atoms): 1,721 to 5,346 s each on 16 vCPUs (AMD EPYC).", "single points in VASP, with any trials of other spin states, by r²SCAN+rVV10, rev-vdW-DF2, RPBE+D3(0), 3 runs (70 to 71 atoms): 3,869 to 8,401 s each on 16 vCPUs (AMD EPYC).", "single points in VASP, with any trials of other spin states, by r²SCAN+rVV10, HSE06+D3(BJ), 3 runs (70 to 71 atoms): 2,353 to 5,852 s each on 32 vCPUs (AMD EPYC).", "single points in VASP, with any trials of other spin states, by r²SCAN+rVV10 (70 atoms): 3,114 s on 16 vCPUs (AMD EPYC).", "the guest's vibrations by finite differences, in r²SCAN+rVV10, in VASP (71 atoms): 1,701 s on 16 vCPUs (AMD EPYC).", "single points in VASP, with any trials of other spin states, by r²SCAN+rVV10, rev-vdW-DF2, RPBE+D3(0), 2 runs (1 to 2 atoms): 169 to 364 s each on 8 vCPUs (AMD EPYC).", "single points in VASP, with any trials of other spin states, by r²SCAN+rVV10, HSE06+D3(BJ), 2 runs (1 to 2 atoms): 125 to 276 s each on 8 vCPUs (AMD EPYC).", "single points in VASP, with any trials of other spin states, by r²SCAN+rVV10 (1 atoms): 458 s on 8 vCPUs (AMD EPYC).", "r²SCAN+rVV10 relaxation in VASP, with any trials of other spin states (2 atoms): 178 s on 8 vCPUs (AMD EPYC)."]}